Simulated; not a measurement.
{"formula": "LaEr3S6", "space_group": "P2_1/m", "property": "electric field gradients and quadrupole couplings", "method": {"name": "r²SCAN", "program": "our DFT code", "known_error": "In our tests on 74 crystals, 83 quadrupole couplings of various elements lay typically 10% from the measured ones, and within 25% four times in five, though small ones can be far off."}, "notes": ["The gradients are for atoms at rest. Vzz is the tensor's principal value of largest size. A coupling is the size of eQVzz/h, for the isotope's tabulated quadrupole moment Q (Stone, IAEA, INDC(NDS)-0833, 2021). A site's number counts its element's sites in the structure's order.", "Any hyperfine field from the 4f moments of Er is left out.", "The remaining notes are on the crystal's structure and ground state.", "Er is calculated as trivalent, with its 4f electrons held in the core, so their moment and levels are left out. Its PAW file is pslibrary's, regenerated with an added f projector that was set by agreement with VASP.", "The gap in r²SCAN is typically 20 to 30% too narrow, by our tests."], "structure": {"cell": {"a": 11.032, "b": 3.982, "c": 11.298, "beta": 108.88}, "sites": [["La", "2e", 0.0515, 0.25, 0.196], ["Er", "2e", 0.1613, 0.25, 0.5883], ["Er", "2e", 0.4457, 0.25, 0.3336], ["Er", "2e", 0.6786, 0.25, 0.001], ["S", "2e", 0.1219, 0.25, 0.9634], ["S", "2e", 0.3925, 0.25, 0.556], ["S", "2e", 0.4781, 0.25, 0.1111], ["S", "2e", 0.7287, 0.25, 0.7697], ["S", "2e", 0.8011, 0.25, 0.2514], ["S", "2e", 0.9179, 0.25, 0.5909]], "relaxed_in": "r²SCAN", "starting_structure": "a calculated one from the Materials Project"}, "values": {"sites": {"La": {"Vzz_1e21_V_per_m2": -3.79, "asymmetry": 0.36, "Vzz_axis": "at 83° to its shortest bond (to S)", "isotope": "139La", "quadrupole_coupling_size_MHz": 18.9, "highest_NQR_line_MHz": 3.99}, "Er1": {"Vzz_1e21_V_per_m2": null}, "Er2": {"Vzz_1e21_V_per_m2": null}, "Er3": {"Vzz_1e21_V_per_m2": null}, "S1": {"Vzz_1e21_V_per_m2": -2.96, "asymmetry": 0.03, "isotope": "33S", "quadrupole_coupling_size_MHz": 4.97, "highest_NQR_line_MHz": 2.49}, "S2": {"Vzz_1e21_V_per_m2": -0.69, "asymmetry": 0.68, "isotope": "33S", "quadrupole_coupling_size_MHz": 1.16, "highest_NQR_line_MHz": 0.623}, "S3": {"Vzz_1e21_V_per_m2": 0.91, "asymmetry": 0.17, "isotope": "33S", "quadrupole_coupling_size_MHz": 1.53, "highest_NQR_line_MHz": 0.766}, "S4": {"Vzz_1e21_V_per_m2": -2.05, "asymmetry": 0.41, "isotope": "33S", "quadrupole_coupling_size_MHz": 3.43, "highest_NQR_line_MHz": 1.77}, "S5": {"Vzz_1e21_V_per_m2": -1.43, "asymmetry": 0.77, "isotope": "33S", "quadrupole_coupling_size_MHz": 2.4, "highest_NQR_line_MHz": 1.31}, "S6": {"Vzz_1e21_V_per_m2": -3.22, "asymmetry": 0.14, "isotope": "33S", "quadrupole_coupling_size_MHz": 5.4, "highest_NQR_line_MHz": 2.71}}}, "ground_state": {"method": "r²SCAN", "program": "our DFT code", "energy_above_hull_meV_per_atom": 0, "magnetic_order_without_4f_moments": "none"}, "notes_on_the_results": {"notes": ["In 10²¹ V/m², Vzz comes out as +5.67 (asymmetry 0.24) at Er1, +6.69 (asymmetry 0.66) at Er2 and −7.19 (asymmetry 0.20) at Er3. That isn't given as a value, since the 4f electrons are frozen as a round shell, which leaves out their own gradient."]}, "run_times": {"this_property": ["Our DFT code, r²SCAN single point with electric field gradients (20 atoms, 90 k-points): 10 s on 16 vCPUs (AMD EPYC)."]}}